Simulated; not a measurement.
{"material": "amorphous Al₅₅Ti₃₀Y₁₅ oxide", "nominal_atomic_percent": {"Al": 20.75, "O": 62.26, "Ti": 11.32, "Y": 5.66}, "how_its_cells_were_made": "The learned potential PET-MAD-S 1.6 cooled 6 melts of about 98 atoms (starting temperature 3300 to 3600 K) at 72 to 79 K/ps, with its pressure corrected to DFT's, to 45% of their starting temperature, and then to 300 K in a few ps. VASP, in r²SCAN+rVV10 without spin, then relaxed each glass's atoms and volume at 0 K. Springs kept the hot anions from pairing. So fast a quench leaves more disorder than a real glass has, and the composition may really crystallise or unmix.", "cell": "Number 2 of 6. One cell's values scatter about the glass's.", "atoms_in_the_cell": {"Al": 21, "O": 61, "Ti": 11, "Y": 5}, "structure": {"method": "A learned potential's quench, last relaxed in r²SCAN+rVV10 by our DFT code.", "cubic_cell_side_angstrom": 10.379, "positions_angstrom": {"Al": [[3.12, 0.98, 0.71], [1.51, 3.09, 2.24], [6.71, 4.52, 7.1], [8.49, 0.55, 6.29], [0.58, 4.62, 4.5], [6.92, 9.9, 8.22], [10.19, 1.33, 4.14], [0.96, 9.78, 9.54], [3.34, 6.25, 5.26], [8.1, 5.83, 9.38], [2.15, 8.1, 7.52], [5.48, 1.72, 6.18], [5.2, 4.74, 0.01], [9.15, 6.95, 3.47], [8.01, 2.53, 8.95], [6.57, 6.9, 1.0], [1.72, 4.42, 7.34], [5.26, 4.18, 3.02], [7.35, 1.01, 3.64], [7.69, 3.55, 4.43], [9.42, 3.14, 6.76]], "O": [[4.77, 0.39, 0.46], [1.78, 9.77, 7.95], [8.62, 0.21, 4.56], [10.09, 1.65, 5.99], [8.56, 9.48, 7.43], [0.35, 4.32, 6.24], [5.87, 8.13, 4.96], [3.99, 1.94, 5.01], [5.8, 6.01, 7.14], [0.27, 8.18, 9.89], [8.14, 2.59, 0.36], [8.93, 7.56, 5.06], [3.04, 5.37, 6.79], [7.97, 6.99, 2.16], [3.87, 9.83, 5.48], [0.7, 7.45, 6.88], [5.78, 0.08, 3.64], [4.28, 5.12, 4.14], [2.79, 7.36, 9.0], [5.14, 6.6, 9.96], [4.49, 4.99, 1.64], [10.33, 7.75, 2.35], [9.77, 3.05, 8.52], [5.33, 2.46, 2.44], [3.46, 7.54, 3.89], [7.48, 4.26, 8.66], [8.91, 9.66, 0.7], [6.43, 0.14, 6.54], [7.43, 0.82, 1.87], [3.65, 7.61, 6.63], [0.03, 0.72, 2.37], [9.59, 5.23, 3.59], [5.36, 2.93, 10.09], [2.73, 7.28, 1.43], [8.73, 2.51, 3.44], [3.61, 9.92, 2.71], [6.93, 4.54, 3.24], [5.48, 8.86, 8.33], [4.06, 4.64, 8.98], [1.86, 5.78, 4.31], [5.46, 3.25, 7.11], [2.78, 1.88, 2.17], [8.57, 6.48, 7.8], [1.2, 0.13, 4.51], [9.51, 5.79, 0.16], [4.29, 1.16, 7.58], [7.63, 7.53, 10.06], [2.2, 9.89, 0.44], [0.89, 2.99, 3.86], [0.06, 0.91, 9.79], [8.08, 4.2, 5.99], [8.02, 1.97, 7.26], [2.3, 2.77, 7.49], [2.68, 2.14, 9.86], [5.47, 8.01, 1.85], [6.91, 5.19, 0.52], [0.27, 2.98, 0.94], [6.62, 2.2, 4.84], [7.07, 0.85, 9.38], [1.34, 4.56, 9.06], [1.83, 4.8, 1.85]], "Ti": [[5.1, 8.97, 6.35], [4.29, 1.22, 3.39], [4.34, 6.28, 8.13], [9.27, 1.03, 1.02], [6.23, 1.51, 0.6], [3.07, 5.95, 2.65], [0.87, 2.79, 9.59], [9.29, 7.73, 6.79], [9.19, 7.92, 0.74], [4.04, 2.69, 8.45], [4.91, 8.7, 3.48]], "Y": [[8.64, 4.37, 1.72], [1.32, 6.24, 0.03], [2.24, 0.9, 6.25], [1.51, 9.27, 2.79], [4.14, 8.54, 0.06]]}}, "density": {"method": "The volume that VASP's r²SCAN+rVV10 gave after the learned potential's quench.", "known_error": "It was 4% from the measured density (root mean square) in 45 oxide glasses and dense films.", "g_per_cm3": 3.73}, "thermal_conductivity": {"method": "Calculated by the harmonic theory of Allen and Feldman, in r²SCAN+rVV10 without spin, by our plane-wave PAW DFT code. That relaxed the cell's atoms again at its volume, to 0.003 eV/Å, and found its force constants by perturbation theory, at 500 eV and Γ. They were interpolated to 4×4×4 wavevectors, with the long-ranged forces of the Born charges. A mode's diffusivity sums its couplings to the others by the heat flux, and we gave that sum's delta function a Gaussian's standard deviation of 1.4 meV, which is four spacings of the lower half of the modes. The modes have Bose–Einstein statistics, and the structure is frozen at every temperature. Anharmonicity, the long free paths of sound waves, any electrons' heat and a film's interfaces are left out.", "known_error": "It usually reads low, and it failed its check on films. For about 55 bulk oxide glasses at room temperature, it gave a median 0.8 of the measured value, and 0.65 to 1.1 for eight in ten. About a quarter of those were measured as diffusivities, which we multiplied by our own heat capacities. For 19 oxide and nitride films the median was 0.8 too, but that range was 0.5 to 1.6, and it predicted the changes between one laboratory's films no better than assuming none. In–Zn and In–Ga–Zn oxides read 0.45 to 0.75, and no oxide of Hf or Zr could be checked. Other temperatures are nearly unchecked, and the cold values can be much lower still, as Si₃N₄'s was at 100 K.", "at_300_k_w_per_m_k": 1.21, "along_x_y_and_z_at_300_k_w_per_m_k": [1.17, 1.12, 1.34], "by_temperature_w_per_m_k": {"100 K": 0.514, "150 K": 0.771, "200 K": 0.965, "250 K": 1.11, "300 K": 1.21, "400 K": 1.34, "500 K": 1.42, "600 K": 1.47}}, "dielectric_response": {"method": "Perturbation theory in r²SCAN+rVV10 by our DFT code, on a shifted 2×2×2 mesh, with the ions' part from the harmonic modes at Γ. One soft mode can dominate that part in a cell.", "known_error": "These weren't themselves checked against measurements. In 356 oxide cells both constants were a median 2% above those of a method in VASP, whose static constant erred by about 25% against measured oxides. That one was 1.6 to 1.8 times too high for five of nine films with much La or Zr, and only 0.4 to 0.6 of the four highest measured constants, those of Nb₂O₅, SrTa₂O₆, LaLuO₃ and a bismuth borate.", "electronic_dielectric_constant": 3.71, "static_dielectric_constant": 14.4, "mean_born_charges_e": {"Al": 2.95, "O": -2.12, "Ti": 4.41, "Y": 3.82}}, "run_times": ["r²SCAN+rVV10 relaxation, perturbation theory with a field and Allen–Feldman sums in our DFT code (98 atoms): 421 s on 16 vCPUs (AMD EPYC)."]}